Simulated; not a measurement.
{"formula": "Y3RhZn", "space_group": "Fmmm", "property": "optical response and colour of a metal", "method": {"name": "r²SCAN", "program": "dft", "known_error": "In our tests on 21 metals, its reflectance near 633 nm missed the measured one by 4 percentage points in the median, but by 19 to 28 in copper, TiN and AuAl₂, and in an earlier test by 38 in VN."}, "notes": ["The spectrum is that of independent particles, without local fields or spin–orbit coupling. The free electrons' damping isn't calculated, but taken as 0.1 eV. The transitions between bands are smeared by 0.1 eV, and their lifetimes, which would smooth peaks and dips, are left out.", "A reflectance is a flat surface's at normal incidence, and the colour is that of its mirror reflection in daylight. They and ε are means over polarisations. The film is free-standing and has that mean ε, and the sunlight is AM1.5G. The sphere is far smaller than the wavelength, and a value for a range is a mean over photon energy. The dip is the lowest clear local minimum from 390 to 750 nm, and its place is only rough.", "The lowest plasmon is taken as the first energy at which ε₁ rises through zero with an ε₂ under 2, or under 5 if that zero is sharp. The strongest peak of energy loss can lie far higher. Over 8 eV ε₁ often grazes zero, so the plasmon can be many eV wide, and another zero could have counted. Its energy hasn't been tested against measurement."], "values": {"unscreened_plasma_energy_of_free_electrons_eV": 2.44, "least_unscreened_plasma_energy_over_polarisations_eV": 2.11, "polarisation_of_plasmon_and_onset": "along a", "lowest_plasmon_eV": 12.26, "interband_onset_eV": null, "reflectance_percent": {"450 nm": 43, "550 nm": 52, "633 nm": 57, "650 nm": 58}, "permittivity_at_633_nm": {"ε1": -4.7, "ε2": 17}, "dip_in_reflectance": {"wavelength_nm": 420, "reflectance_percent": 43}, "interband_ε2": {"0.5 eV": 68, "0.75 eV": 47, "1 eV": 38, "1.25 eV": 32, "1.5 eV": 25, "2 eV": 16, "3 eV": 11, "5 eV": 6.9}, "plasmonic_quality_−ε1/ε2_at_633_nm": 0.28, "colour_CIELAB": {"L*": 78, "a*": 2, "b*": 9, "C*": 9}, "sunlight_absorbed_by_an_opaque_piece_percent": 43, "daylight_through_a_10_nm_film_percent": 32, "width_of_hyperbolic_range_eV": 0.0, "absorption_of_a_small_sphere_in_water_um2_per_um3": {"400 to 700 nm": 20, "700 to 1350 nm": 5.3}, "mean_interband_ε2_from_800_to_2500_nm": 40}, "structure": {"cell": {"a": 6.306, "b": 9.328, "c": 16.154}, "sites": [["Y", "8i", 0, 0, 0.1971], ["Y", "16m", 0, 0.1858, 0.3981], ["Rh", "8f", 0.25, 0.25, 0.25], ["Zn", "8g", 0.1918, 0, 0]], "relaxed_in": "r²SCAN", "starting_structure": "a calculated one from the Alexandria database"}, "ground_state": {"method": "r²SCAN", "program": "dft", "energy_above_hull_meV_per_atom": 46, "magnetic_order": "none"}, "notes_on_the_results": {"notes": ["The free electrons' plasma energy is 2.44 eV (3.0 along a, 2.1 along b and 2.1 along c). The plasmon is given for light polarised along a, where the crystal conducts best. With the transitions between bands, the lowest plasmon lies at 12.26 eV, where that polarisation's ε₁ rises through zero and ε₂, with the free electrons' part, is 0.75.", "For light polarised along a, the ε₂ of the transitions between bands is already over 1 at 0.3 eV, the lowest energy that is looked at, so no onset is given. A clear window, in which it stays under 1 just above the plasmon, is looked for only where the plasmon lies under 5 eV.", "At 633 nm, by axis, ε is −9.9 + 17i along a, −2.1 + 16i along b and −2.3 + 17i along c. Depending on the polarisation, it reflects 65% along a, 53% along b and 54% along c, a contrast of 12 points.", "The absorption of a small sphere of it in water has no strong, clear peak between 0.5 and 5 eV, but rises to 76 μm² per μm³ by 5 eV. The sphere's plasmon needs ε₁ near −3.5 and a small ε₂.", "From 2.43 eV to 3.50 eV, ε₁ is negative for one polarisation and positive for another, and that is the widest of several such stretches. But to count as hyperbolic it has to be larger in size than ε₂ in both, and no such range is 0.05 eV wide. Within that stretch it comes nearest at 3.38 eV, where ε is −1.9 + 10i along a, 1.8 + 12i along b and 2.6 + 14i along c."]}, "run_times": {"this_property": ["r²SCAN single point with independent-particle optics (10 atoms, 240 k-points, 120-point k-mesh for the optics, 170 bands, k·p interpolation between the k-points): 1.7 min on 4 vCPUs (AMD EPYC)."]}}